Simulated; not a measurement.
{"formula": "CaYAl3O7", "space_group": "P2_1", "property": "refractive index and optical absorption", "method": {"name": "r²SCAN by independent particles, moved to HSE06's gap, without excitons, local fields, phonons or spin–orbit coupling", "program": "dft", "known_error": "In our tests on 54 crystals with direct gaps over 1.2 eV, it missed the refractive index measured below the gap by 3% on average, while Abbe numbers were about a quarter too high, and absorption near the edge was often only half the measured."}, "notes": ["The remaining notes are on the crystal's structure and ground state.", "The gap in r²SCAN is typically 20 to 30% too narrow, by our tests."], "caution": "The crystal's structure or ground state is in some doubt; see the notes after the results.", "structure": {"cell": {"a": 5.044, "b": 7.675, "c": 7.693, "beta": 90.68}, "sites": [["Ca", "2a", 0.0224, 0, 0.0817], ["Y", "2a", 0.0063, 0.6798, 0.4053], ["Al", "2a", 0.4621, 0.1967, 0.8902], ["Al", "2a", 0.4545, 0.4851, 0.6027], ["Al", "2a", 0.5007, 0.8398, 0.7414], ["O", "2a", 0.2028, 0.9839, 0.4044], ["O", "2a", 0.1964, 0.6991, 0.1276], ["O", "2a", 0.2769, 0.4216, 0.4126], ["O", "2a", 0.2976, 0.0064, 0.8197], ["O", "2a", 0.3068, 0.3491, 0.7543], ["O", "2a", 0.3019, 0.6874, 0.6325], ["O", "2a", 0.3246, 0.2351, 0.093]], "relaxed_in": "r²SCAN", "starting_structure": "a calculated one from the Materials Project"}, "values": {"refractive_index_at_long_wavelengths": 1.71, "electronic_permittivity": 2.93, "refractive_index_at_589_nm": 1.73, "refractive_index_at_589_nm_by_polarisation": {"at 4° from a": 1.72, "along b": 1.73, "nearly perpendicular to the ab plane": 1.74}, "birefringence_at_long_wavelengths": 0.012, "birefringence_at_589_nm": 0.014, "abbe_number": 55, "onset_of_direct_absorption_at_1_per_μm_eV": 6.2, "onset_above_band_gap_eV": 0.23, "onset_of_direct_absorption_at_10_per_μm_eV": 7.11, "direct_absorption_at_589_nm_per_μm": 0, "efficiency_of_an_ideal_solar_cell_0.5_μm_thick_by_direct_absorption_percent": 0.0}, "ground_state": {"method": "r²SCAN", "program": "dft", "energy_above_hull_meV_per_atom": 30, "magnetic_order": "none"}, "notes_on_the_results": {"notes": ["Every transition is moved up by 1.01 eV, which makes the least direct gap 6.15 eV, as in HSE06. The band gap in HSE06 is 5.97 eV, and without phonons nothing is absorbed between the two.", "The transition across r²SCAN's least direct gap, at Γ, is allowed: its Kane energy 2|p|²/m is 1.31 eV, as a mean over polarisations. Another strong transition lies only 0.06 eV higher, and isn't counted.", "Some polarisation reaches 1 per μm at 6.16 eV, and at 6.52 eV all of them do, a spread of 0.36 eV. The first polarisation lies along b and the last at 8° from a, 90° apart.", "Up to 13 eV, the mean ε₂, smoothed, has a peak of 4.4 at 9.6 eV.", "The onsets share the error of HSE06's gap. In our tests on crystals other than halides to which it gave 4 to 6 eV, HSE06 missed 14 measured band gaps by 0.4 eV on average, nearly always too narrow, and 28 edges of absorption by as much, either way.", "The remaining notes are on the crystal's structure and ground state.", "Learned potentials relaxed some other structures of this formula and put them higher, and DFT didn't calculate them, so one may still be lower."]}, "run_times": {"this_property": ["HSE06 single point with band energies (24 atoms, 16 k-points, bands at 1 k-point): 26 s on 16 vCPUs (AMD EPYC).", "r²SCAN single point with independent-particle optics, 2 runs (24 atoms, 54 k-points): 40 s (1 k-point for the optics, 64 empty bands) and 12 min (87 empty bands) on 4 vCPUs (AMD EPYC).", "Together these used 58 vCPU-minutes."]}}